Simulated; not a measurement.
{"film": "porous organosilicate glass (SiCOH) with two methyl groups to three Si", "guest": "Ru", "charge": "+1", "method": "Plane-wave PAW DFT in our DFT code, at Γ, in fixed periodic cells with one added atom of the guest. Many starts were proposed by a learned potential, and r²SCAN found every structure here, with a cutoff of 330 eV, coarse grids and a held total spin. Energies are single points at those structures, with a free spin and the program's search for lower electronic states, in r²SCAN, r²SCAN+rVV10 and PBEsol at 570 eV, and in HSE06 and DD-PBE0 at 510 eV. (The cutoffs are smooth, and the program's warnings quote their upper ends, 10% higher.) Another method may prefer another site, spin or path than r²SCAN's. DD-PBE0 is PBE0 with 1/ε∞ of exact exchange, here 0.54. A full shell with a wide gap was tested for a magnetic state only in r²SCAN. There is no spin–orbit coupling, and no thermal or zero-point term. A cell's highest filled and lowest empty Kohn–Sham levels are given where they lie at the guest, shifted for its images, which can put them outside the gap.", "cells": "The film is modelled by 5 periodic cells, with no surface, which were chosen from 12 for a low energy and a wide gap. Each was built from chosen groups, with no dangling bond, by Wooten, Winer and Weaire's bond switching on our own rough springs, at a chosen 1.12 g/cm³ and around a pore about 1 nm wide, so its chemistry is assumed, and a deposited film has more defects. The learned potential PET-MAD-S 1.6 then relaxed each, with or without a brief anneal, and kept whichever of 50 or more local disturbances lowered it, and r²SCAN+rVV10 relaxed it to zero stress. This record uses 3 of them.", "check_against_measurements": "This film and charge haven't been checked. In the method's main check, which it missed, singly charged ions' barriers in SiO₂ and As₂Se₃ were about a quarter too low. Six looser comparisons were from 56% too low to 31% too high, and four disputed or doubtful measurements were missed by factors of 2 to 9.", "known_errors": "Cells' barriers scatter by a median 21% of their mean. A missed chain leaves a barrier too high, and a missed site too low. Searched twice as hard from another seed, 11 barriers under 2.8 eV moved by a mean of 7% (37% at worst). Higher ones are usually too high: 11 moved by a mean of 12% (39% at worst), mostly downwards. The RPA, at r²SCAN's structures, differed from 113 full shells' barriers by a mean of 4%, and VASP's r²SCAN from 14 barriers by 1%. In cells four times as large, 9 barriers at charge +1 moved by a mean of 1.4%, and 3 other saddles weren't found again. Real films have rarer and deeper traps, and other defects, than a few small cells do.", "film_alone": {"atoms_in_a_cell": {"Si": 27, "C": 18, "O": 45, "H": 54}, "density_g_per_cm3": 1.29, "r²SCAN_permittivity_at_Γ_as_a_median_of_three_cells": {"static": 2.59, "optical": 1.85}, "gap_at_Γ_eV": {"r²SCAN": 6.39, "r²SCAN+rVV10": 6.26, "PBEsol": 5.65, "HSE06": 7.02, "DD-PBE0": 10.24}}, "definitions": "A cell's barrier is the highest top on the lowest chain of hops found that takes the guest from its lowest site to a site at least 10 Å away, and counts from the lowest site. The search, in r²SCAN, pulled the guest from the low sites in many directions, ran elastic bands between some of them, converged the saddles that mattered, and relaxed to both sides of each. The other methods were run only at the first site and r²SCAN's one or two highest tops, so they can miss their own highest. It's that atom's own barrier, with no field and no other defect. The charge is the whole cell's, and the barrier has no correction for its images. The film's strain energy is that of its atoms as they stand, with the guest taken away, over the untouched film. Its lasting change compares the last site with the first, each emptied and relaxed. Two of the film's atoms count as bonded up to 0.33 Å over their covalent radii's sum, unless both are Si, Ge, B or P and they share two or more N, O or C neighbours. A bond is listed as broken or made only if their distance also changes by over 0.5 Å, and a metal's contacts with metals, Si or Ge aren't listed.", "this_charge's_mean_energy_over_the_stablest_at_mid-gap_eV": {"HSE06": 0.03}, "mean_barrier_eV": {"r²SCAN": 0.77, "r²SCAN+rVV10": 0.83, "PBEsol": 0.8, "HSE06": 0.7, "DD-PBE0": 0.73}, "methods_spread_percent_of_r²SCAN's": 17, "methods_agree_on_the_cells'_order": true, "rates": {"about": "log₁₀ of the rate a second of such a move, from each method's mean barrier, with an assumed prefactor of 10¹³ a second, no field, and the film and the charge unchanged. An error of 0.2 eV is 1.5 powers of ten at 400 °C.", "100 °C": {"r²SCAN": 2.6, "r²SCAN+rVV10": 1.8, "PBEsol": 2.2, "HSE06": 3.5, "DD-PBE0": 3.1, "r²SCAN's_slowest_and_fastest_cells": [-0.3, 4.8]}, "400 °C": {"r²SCAN": 7.2, "r²SCAN+rVV10": 6.8, "PBEsol": 7.0, "HSE06": 7.8, "DD-PBE0": 7.5, "r²SCAN's_slowest_and_fastest_cells": [5.6, 8.5]}}, "by_cell": {"cell 1": {"search": "247 pulls and 16 bands met 167 sites and 16 converged saddles, in 13,194 force calls, of which the last 4,146 gained little or nothing.", "barrier_eV": {"r²SCAN": 0.73, "r²SCAN+rVV10": 0.82, "PBEsol": 0.75, "HSE06": 0.6, "DD-PBE0": 0.62}, "r²SCAN": {"lowest_site": {"film's_bonds_changed": "none", "neighbours_Å": "H 2.03, O 2.37, O 2.44, O 2.62, O 2.70", "guest's_Bader_charge_e": 0.78, "cell's_moment_μB": 3.0, "guest's_Hirshfeld_moment_μB": 2.72, "highest_filled_level": {"over_the_film's_valence_edge_eV": 1.82, "share_on_the_guest": 0.84}, "lowest_empty_level": {"over_the_film's_valence_edge_eV": 3.54, "share_on_the_guest": 0.83}, "film's_strain_energy_eV": 0.5, "atoms_within_3.6_Å_of_the_guest_xyz": "H 0.76 1.67 -0.88; O -2.00 0.67 1.08; O 0.81 -2.14 -0.85; H 0.07 0.95 -2.43; O 1.97 0.39 1.68; O -0.31 -2.25 1.46; C 0.49 1.83 -1.95; O -1.26 -1.35 -2.23; Si 0.98 -2.79 0.64; O -0.20 1.32 2.80; Si -1.68 0.66 2.71; Si 0.04 -2.34 -2.31; H -0.25 2.64 -1.97; O -3.24 -0.06 -1.13; O 2.31 -2.20 1.32; Si 3.08 -0.78 1.39; Si -3.44 0.74 0.26; Si 1.39 1.09 3.08"}, "highest_top": {"distance_from_the_lowest_site_Å": 12.0, "film's_bonds_changed_since_then": "none", "neighbours_Å": "H 2.00, O 2.26, H 2.27, O 2.37", "guest's_Bader_charge_e": 0.77, "cell's_moment_μB": 3.0, "guest's_Hirshfeld_moment_μB": 2.71, "highest_filled_level": {"over_the_film's_valence_edge_eV": 0.92, "share_on_the_guest": 0.79}, "lowest_empty_level": {"over_the_film's_valence_edge_eV": 2.4, "share_on_the_guest": 0.82}, "film's_strain_energy_eV": 0.55, "atoms_within_3.6_Å_of_the_guest_xyz": "H -1.63 -0.11 -1.15; O 2.16 -0.58 0.28; H -0.61 0.89 2.00; O 0.66 2.21 -0.51; H -0.17 -2.59 0.48; C -2.56 0.39 -0.76; H -2.68 0.23 0.31; C -0.25 1.93 2.13; Si -0.30 2.97 0.60; Si 2.05 -1.89 1.31; C 0.82 -3.05 0.59; H 0.75 1.87 2.55; O 1.49 -1.25 2.69; O 2.74 1.10 -1.61; Si 3.42 0.08 -0.56; O -1.79 2.99 -0.03; Si 1.99 2.54 -1.44; H -3.33 -0.21 -1.26"}, "hops": [{"top_eV": 0.39, "top_is": "the highest point of a pull or a band, as no saddle converged", "neighbours_at_the_top_Å": "H 2.13, H 2.31, O 2.41, O 2.43", "next_site_eV": 0.1, "neighbours_there_Å": "H 2.08, O 2.35, O 2.38, O 2.47, O 2.62", "guest_moves_Å": 1.8, "film's_largest_move_Å": 0.7}, {"top_eV": 0.72, "neighbours_at_the_top_Å": "H 2.31, O 2.34, O 2.40, O 2.67", "next_site_eV": 0.48, "neighbours_there_Å": "H 2.06, H 2.15, O 2.21, O 2.59", "guest_moves_Å": 5.0, "film's_largest_move_Å": 1.1, "lesser_sites_passed": 3}, {"top_eV": 0.58, "neighbours_at_the_top_Å": "H 1.91, O 2.15, H 2.27", "next_site_eV": 0.42, "neighbours_there_Å": "H 2.00, H 2.28, O 2.33, O 2.48, O 2.65", "guest_moves_Å": 2.0, "film's_largest_move_Å": 0.6, "lesser_sites_passed": 1}, {"top_eV": 0.52, "neighbours_at_the_top_Å": "H 2.03, H 2.17, O 2.37, O 2.48", "next_site_eV": 0.12, "neighbours_there_Å": "H 2.04, H 2.04, O 2.34, O 2.41", "guest_moves_Å": 2.2, "film's_largest_move_Å": 0.8, "lesser_sites_passed": 2}, {"top_eV": 0.55, "top_is": "the highest point of a pull or a band, as no saddle converged", "neighbours_at_the_top_Å": "H 1.89, O 2.25, O 2.42", "next_site_eV": 0.14, "neighbours_there_Å": "H 1.99, O 2.32, O 2.51, O 2.56, O 2.62", "guest_moves_Å": 1.6, "film's_largest_move_Å": 1.0}, {"top_eV": 0.73, "neighbours_at_the_top_Å": "H 2.00, O 2.26, H 2.27, O 2.37", "next_site_eV": 0.57, "neighbours_there_Å": "H 1.93, O 2.20, H 2.33, O 2.39", "guest_moves_Å": 3.6, "film's_largest_move_Å": 2.1, "lesser_sites_passed": 1}], "film's_bonds_changed_at_the_end": "none", "lasting_change_in_the_film_eV": -0.04}}, "cell 2": {"search": "203 pulls and 7 bands met 118 sites and 17 converged saddles, in 9,805 force calls, of which the last 3,989 gained little or nothing.", "barrier_eV": {"r²SCAN": 0.98, "r²SCAN+rVV10": 1.08, "PBEsol": 1.23, "HSE06": 0.9, "DD-PBE0": 0.93}, "r²SCAN": {"lowest_site": {"film's_bonds_changed": "none", "neighbours_Å": "H 2.13, H 2.16, O 2.38, O 2.52, O 2.56, O 2.56", "guest's_Bader_charge_e": 0.79, "cell's_moment_μB": 3.0, "guest's_Hirshfeld_moment_μB": 2.69, "highest_filled_level": {"over_the_film's_valence_edge_eV": 1.48, "share_on_the_guest": 0.84}, "lowest_empty_level": {"over_the_film's_valence_edge_eV": 3.44, "share_on_the_guest": 0.81}, "film's_strain_energy_eV": 0.42, "atoms_within_3.6_Å_of_the_guest_xyz": "H 0.44 1.00 1.82; H -1.51 -0.19 1.54; O -0.40 -2.32 -0.36; O -1.17 2.20 -0.40; O 0.83 1.51 -1.89; O 2.27 -1.09 0.44; C 1.44 0.84 2.29; C -1.75 -1.22 1.87; Si -0.77 1.92 -1.97; O -1.57 0.57 -2.39; Si -1.78 -2.50 0.55; Si 2.20 -0.83 2.06; H -1.05 -1.49 2.66; H 2.10 1.62 1.92; Si 0.36 -3.20 -1.53; O 1.84 -2.56 -1.68"}, "highest_top": {"distance_from_the_lowest_site_Å": 9.5, "film's_bonds_changed_since_then": "none", "neighbours_Å": "O 2.31, O 2.33", "guest's_Bader_charge_e": 0.81, "cell's_moment_μB": 3.0, "guest's_Hirshfeld_moment_μB": 2.85, "highest_filled_level": {"over_the_film's_valence_edge_eV": 0.97, "share_on_the_guest": 0.92}, "lowest_empty_level": {"over_the_film's_valence_edge_eV": 2.54, "share_on_the_guest": 0.66}, "film's_strain_energy_eV": 0.45, "atoms_within_3.6_Å_of_the_guest_xyz": "O 0.17 2.06 1.05; O -1.28 1.68 -0.97; Si -0.69 2.91 -0.08; O -2.91 -0.28 -0.71; H 1.80 -0.99 -2.52; Si -2.73 1.10 -1.56"}, "hops": [{"top_eV": 0.94, "neighbours_at_the_top_Å": "H 2.06, O 2.23, O 2.25, O 2.54", "next_site_eV": 0.11, "neighbours_there_Å": "O 2.40, O 2.42, O 2.44, O 2.52, O 2.53, O 2.60", "guest_moves_Å": 3.9, "film's_largest_move_Å": 0.4, "lesser_sites_passed": 1}, {"top_eV": 0.48, "top_is": "the highest point of a pull or a band, as no saddle converged", "neighbours_at_the_top_Å": "O 2.26, O 2.27, O 2.48, O 2.52", "next_site_eV": 0.14, "neighbours_there_Å": "H 2.25, O 2.25, O 2.41, O 2.46, O 2.57", "guest_moves_Å": 3.2, "film's_largest_move_Å": 0.6}, {"top_eV": 0.56, "top_is": "the highest point of a pull or a band, as no saddle converged", "neighbours_at_the_top_Å": "H 2.08, H 2.18, O 2.28, O 2.44", "next_site_eV": 0.34, "neighbours_there_Å": "H 2.05, H 2.26, O 2.27, O 2.44, O 2.68", "guest_moves_Å": 1.6, "film's_largest_move_Å": 0.6}, {"top_eV": 0.44, "top_is": "the highest point of a pull or a band, as no saddle converged", "neighbours_at_the_top_Å": "H 2.09, H 2.18, O 2.26, O 2.40", "next_site_eV": 0.3, "neighbours_there_Å": "H 2.19, O 2.28, H 2.37, O 2.53, O 2.56", "guest_moves_Å": 0.8, "film's_largest_move_Å": 0.7}, {"top_eV": 0.98, "neighbours_at_the_top_Å": "O 2.31, O 2.33", "next_site_eV": 0.13, "neighbours_there_Å": "O 2.23, O 2.27, O 2.56, O 2.61, O 2.70", "guest_moves_Å": 5.3, "film's_largest_move_Å": 0.9, "lesser_sites_passed": 2}], "film's_bonds_changed_at_the_end": "none", "lasting_change_in_the_film_eV": 0.0}}, "cell 3": {"search": "260 pulls and 4 bands met 198 sites and 28 converged saddles, in 12,976 force calls, of which the last 3,980 gained little or nothing.", "barrier_eV": {"r²SCAN": 0.61, "r²SCAN+rVV10": 0.6, "PBEsol": 0.43, "HSE06": 0.6, "DD-PBE0": 0.65}, "r²SCAN": {"lowest_site": {"film's_bonds_changed": "none", "neighbours_Å": "O 2.29, O 2.35, O 2.46, O 2.57", "guest's_Bader_charge_e": 0.77, "cell's_moment_μB": 3.0, "guest's_Hirshfeld_moment_μB": 2.75, "highest_filled_level": {"over_the_film's_valence_edge_eV": 1.76, "share_on_the_guest": 0.88}, "lowest_empty_level": {"over_the_film's_valence_edge_eV": 3.55, "share_on_the_guest": 0.79}, "film's_strain_energy_eV": 0.65, "atoms_within_3.6_Å_of_the_guest_xyz": "O 1.23 -0.78 -1.77; O -0.52 1.10 2.00; O -1.69 -1.10 1.41; O -1.30 -0.79 -2.07; O 1.73 -2.17 0.36; H 2.79 0.86 0.21; Si 2.47 -1.36 -0.84; Si -1.63 0.03 2.58; Si 0.05 -1.38 -2.78; C 3.43 0.08 -0.21; H 1.83 2.93 1.00"}, "highest_top": {"distance_from_the_lowest_site_Å": 10.2, "film's_bonds_changed_since_then": "none", "neighbours_Å": "H 1.95, H 2.04, O 2.28, O 2.34", "guest's_Bader_charge_e": 0.75, "cell's_moment_μB": 3.0, "guest's_Hirshfeld_moment_μB": 2.64, "highest_filled_level": {"over_the_film's_valence_edge_eV": 0.73, "share_on_the_guest": 0.85}, "lowest_empty_level": {"over_the_film's_valence_edge_eV": 2.35, "share_on_the_guest": 0.79}, "film's_strain_energy_eV": 0.71, "atoms_within_3.6_Å_of_the_guest_xyz": "H 0.52 1.34 -1.31; H -1.03 1.38 1.10; O 0.57 -1.33 1.76; O -0.46 -1.73 -1.51; C 0.61 0.79 -2.30; C -1.20 0.86 2.09; Si 0.68 -1.06 -2.52; Si 0.17 -0.15 2.85; H -2.15 0.34 2.04; H -0.20 1.21 -2.90; H 1.55 1.19 -2.68; Si 1.05 -2.87 1.32; O 2.13 -1.62 -2.08; O 1.45 0.78 3.07; O -0.19 -3.46 0.46; H -1.34 1.73 2.74; Si -0.81 -3.30 -1.03; O 2.33 -2.66 0.34"}, "hops": [{"top_eV": 0.48, "neighbours_at_the_top_Å": "O 2.28, O 2.35, O 2.44, O 2.44, O 2.54, O 2.66", "next_site_eV": 0.08, "neighbours_there_Å": "H 1.96, O 2.30, O 2.38, O 2.38", "guest_moves_Å": 3.9, "film's_largest_move_Å": 1.4, "lesser_sites_passed": 2}, {"top_eV": 0.39, "neighbours_at_the_top_Å": "H 1.94, O 2.23, O 2.43", "next_site_eV": 0.18, "neighbours_there_Å": "H 1.91, H 2.09, O 2.51, O 2.57, O 2.59", "guest_moves_Å": 4.6, "film's_largest_move_Å": 1.7, "lesser_sites_passed": 5}, {"top_eV": 0.33, "neighbours_at_the_top_Å": "H 2.02, H 2.24, O 2.35, O 2.62", "next_site_eV": 0.09, "neighbours_there_Å": "O 2.15, O 2.19, O 2.56", "guest_moves_Å": 2.8, "film's_largest_move_Å": 2.1, "lesser_sites_passed": 3}, {"top_eV": 0.35, "top_is": "the highest point of a pull or a band, as no saddle converged", "neighbours_at_the_top_Å": "O 2.08, O 2.47, O 2.54", "next_site_eV": 0.05, "neighbours_there_Å": "H 1.94, O 2.26, O 2.37, O 2.48", "guest_moves_Å": 1.2, "film's_largest_move_Å": 0.8}, {"top_eV": 0.55, "neighbours_at_the_top_Å": "H 1.95, H 2.01, O 2.17, O 2.65", "next_site_eV": 0.16, "neighbours_there_Å": "O 2.32, O 2.33, O 2.42, O 2.44", "guest_moves_Å": 4.5, "film's_largest_move_Å": 2.3, "lesser_sites_passed": 1}, {"top_eV": 0.61, "neighbours_at_the_top_Å": "H 1.95, H 2.04, O 2.28, O 2.34", "next_site_eV": 0.45, "neighbours_there_Å": "H 1.95, H 2.14, O 2.19, O 2.49", "guest_moves_Å": 4.0, "film's_largest_move_Å": 1.4, "lesser_sites_passed": 1}], "film's_bonds_changed_at_the_end": "none", "lasting_change_in_the_film_eV": -0.15}}}, "run_times": ["further relaxations at one charge, in r²SCAN at the searches' cutoff, in our DFT code, 3 runs (145 atoms): 247 to 266 s each on one H200.", "a stretch of the search for hops, in r²SCAN at the searches' cutoff, in our DFT code, 4 runs (145 atoms): 998 to 4,254 s each on one H200.", "bands that could complete a lower chain, in r²SCAN at the searches' cutoff, in our DFT code, 2 runs (145 atoms): 61 to 98 s each on one H100.", "a stretch of the search for hops, in r²SCAN at the searches' cutoff, in our DFT code (145 atoms): 2,288 s on one H100.", "single points in r²SCAN, with the search for lower states, in our DFT code, 11 runs (144 to 145 atoms): 67 to 2,201 s each on 8 vCPUs (AMD EPYC, AMD EPYC 9755, Intel Xeon, Intel Xeon 6975P-C).", "single points in r²SCAN, then r²SCAN+rVV10, then PBEsol, with the search for lower states, in our DFT code, 9 runs (145 atoms): 299 to 984 s each on 8 vCPUs (AMD EPYC, AMD EPYC 9755, Intel Xeon).", "single points in HSE06, then DD-PBE0, with the search for lower states, in our DFT code, 7 runs (145 atoms): 49 to 78 s each on one H200.", "single points in HSE06, then DD-PBE0, with the search for lower states, in our DFT code, 2 runs (145 atoms): 69 to 91 s each on one H100.", "relaxations of the film with the guest taken out, in r²SCAN at the searches' cutoff, in our DFT code, 3 runs (144 atoms): 184 to 268 s each on 4 vCPUs (AMD EPYC, AMD EPYC 9755)."]}